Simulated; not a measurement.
{"formula": "Ni2ZrSb", "space_group": "P6_3/mmc", "property": "surface energy and work function", "of": {"face": "(0 0 0 1)", "terminations": ["Ni, with Sb at 0.80 Å beneath it as cut", "Zr, with Ni at 1.28 Å beneath it as cut"]}, "method": {"name": "r²SCAN on a slab", "program": "dft", "known_error": "In our r²SCAN tests, work functions were 0.2 eV too low on average and up to 0.7 (37 faces of 16 crystals), and five elements' mean surface energies within 21% of measurement; compounds' are untested."}, "notes": ["The slab has no spin, so any moment that Ni would take up at the face is left out.", "The surface stress is rough: in our test on one face of a metal, it went from 0.8 to 1.9 N/m with the mesh and the thickness.", "The cut breaks 26.2 Ni–Zr (2.74 to 2.87 Å), 19.7 Zr–Sb (3.19 Å) and 6.6 Ni–Ni (2.55 Å) bonds per nm², for the two new faces together.", "The slab's two sides differ, so its energy and stress are their means, and any pair of numbers is in the order of the terminations.", "The slab is bare and stoichiometric. A learned potential (PET-OMat) chose its cut and starting positions, from which r²SCAN relaxed it, with its middle held. A reconstruction may have been missed, and no other thickness was tried.", "The values leave out spin–orbit coupling."], "structure": {"cell": {"a": 4.195, "c": 8.294}, "sites": [["Ni", "4f", "1/3", "2/3", 0.596], ["Zr", "2c", "1/3", "2/3", 0.25], ["Sb", "2a", 0, 0, 0]], "relaxed_in": "r²SCAN", "starting_structure": "a calculated one from the Open Quantum Materials Database", "slab": {"atoms": 16, "thickness_A": 16.6, "surface_cell": {"a": 4.2, "b": 4.2, "gamma": 120.0}}}, "values": {"mean_surface_energy_J_per_m2": 1.9, "work_function_eV": [4.38, 2.97], "mean_tensile_surface_stress_averaged_over_directions_N_per_m": 0.2, "outer_atoms_move_out_from_slab_middle_A": [{"Ni": -0.38}, {"Zr": -0.21}]}, "ground_state": {"method": "r²SCAN", "program": "dft", "energy_above_hull_meV_per_atom": 30, "magnetic_order": "none"}, "notes_on_the_results": {"notes": ["Another cut of this face gives 1.93 J/m², as the mean of its two sides.", "Another cut of this face gives 2.06 J/m²."]}, "run_times": {"this_property": ["The learned potential PET-OMat, first guess at the structure, which DFT may not use (8 atoms): 10 s on 4 vCPUs (AMD EPYC).", "The learned potential PET-OMat, screening and relaxations of candidate slabs, 3 runs (at most 112 atoms): from 35 s (1 face) to 3.7 min (13 faces) on 16 vCPUs (AMD EPYC), summing to 5.0 min.", "r²SCAN relaxation in a fixed cell, 6 runs (cell with vacuum): from 14 s (16 atoms, 81 k-points, 5 steps) to 75 s (32 atoms, 36 k-points, 6 steps) on 16 vCPUs (AMD EPYC), summing to 4.8 min.", "r²SCAN single point, 7 runs: from 35 s (24 atoms, 91 k-points, cell with vacuum) to 73 s (32 atoms, 104 k-points, cell with vacuum) on 16 vCPUs (AMD EPYC), summing to 5.7 min.", "r²SCAN single point, 4 runs: from 14 s (8 atoms, 1,352 k-points) to 93 s (8 atoms, 1,560 k-points) on 4 vCPUs (AMD EPYC), summing to 3.3 min.", "Together these used 4.4 vCPU-hours.", "These runs were for 6 cuts of its faces together."]}}